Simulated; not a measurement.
{"property": "core-level binding energies and their shifts (XPS)", "surface": "bare GaP(110)", "species": "The face's own top atoms, with nothing added.", "structure_from": "r²SCAN+rVV10 in our DFT code relaxed it.", "series": ["Core levels of the bare (110) faces of zinc-blende semiconductors, changing the compound"], "slab": "The slab was cut from the bulk crystal, with 5 atomic layers and a bare, relaxed back. The lowest 2 are held. Here its cell has 30 Ga and 30 P in all, on 1.25 nm².", "definition": "A binding energy is the energy that takes one electron out of that atom's core shell, with the other electrons relaxed and the nuclei held, as in the main line of an X-ray photoelectron spectrum (XPS). It counts from the clean face's vacuum level, with the substrate's own lines held where they are on the clean face, as spectra are aligned in practice. A measured spectrum counts from the sample's Fermi level, and so lies several eV lower, so it's the distances between the lines here, the substrate's included, that compare with one. A shift is this line less the other, so that a positive one is a higher binding energy. Its initial-state part is the change in the depth of the shell's Kohn–Sham level without a hole, and its final-state part is the rest, which is negative where the hole is better screened. Satellites, multiplets and vibrations are left out.", "method": "Plane-wave PAW DFT in VASP 6.6.1, in r²SCAN, HSE06 and PBEsol, all on that one structure, with a cutoff of 450 eV, real-space projectors, Gaussian smearing of 0.05 eV, a shifted 2×2 mesh, and the Coulomb kernel cut off across the vacuum. The PAW files are Ga_d and P_GW. Each energy is the difference of two self-consistent total energies, with and without the hole (ΔSCF). The hole is spherical and has no spin, and the rest of the core is frozen. The runs have no spin. The electron leaves the slab. Our own classical correction turns the thin slab, with a hole in every cell, into a thick solid with one hole. It treats the hole as a charge in a layered dielectric (after Komsa and Pasquarello, Phys. Rev. Lett. 110, 095505, 2013), whose permittivity is the slab's own answer to a field in r²SCAN. With a hole the bands' fillings are held, with few or no empty bands, so VASP's warnings of too few bands and of their order are expected. The energy is minimised until a step gains under 3 meV, or for at most 16 steps (twice, if those still gain over 30), in PBEsol from the ground state's orbitals, and then in each other functional from the last one's. That aims at the state which grows out of the ground state, though where the hole pulls an empty level down, electrons can drift into it. HSE06 took one point of that mesh, plus r²SCAN's change from there to the whole mesh. Charges are Bader's, from critic2, and count the hole's own. They're only a rough guide to a shift, since a hole makes its atom's basin swell, and the border between two atoms of one element moves easily. A bond here is a distance within about 0.4 Å of the sum of two covalent radii.", "scale": "The calculation gives only differences, so each functional is made to match one measured line of each element, which no shift depends on: P 2p3/2 at 137.04 eV in PH3 gas (our estimate from the 136.87 eV of Perry et al., 1974, on a later calibration); Ga 2p3/2 at 1116.4 eV from the Fermi level in gallium (as given by the X-Ray Data Booklet), with HSE06 made to match r²SCAN on GaMe3 gas instead. ", "known_errors": "Our lab check was on bare and ended faces of Si, Ge, diamond and SiC, small organic molecules on Si and Ge, and bare III–V faces. r²SCAN missed 31 measured shifts between two lines of one element in one sample by 0.12 eV on average, or 25% of their mean size (HSE06 by 0.12 eV and PBEsol by 0.14 eV), and by 0.6 at most, and had the right sign in 24 of the 25 of 0.2 eV or more. It missed 6 distances between lines of unlike elements by 0.17 eV on average, or 0.06% (HSE06 by 0.16 eV and PBEsol by 0.24 eV), and by 0.3 at most. In a change of those from one species or surface to another it missed by 0.23 eV, or 25% of the changes' mean size. That met our own marks. The scale of Ga is set in a metallic crystal, and carries over to other materials less well. On such scales r²SCAN's binding energies of gases were off from measurements by -0.1 to +0.1 eV for Sn, -1.2 to -0.3 eV for Ti, -1.1 to -0.3 eV for Cr, +0.3 to +0.4 eV for Fe and +0.2 to +0.9 eV for Co (at most 0.3%), and no other element was tested. A distance between such a line and another element's has that error too, and shifts between like compounds should be surer. On the molecules by which we chose the PAW files, r²SCAN's shifts differed on average from those of all-electron PySCF, whose whole core relaxes, by 0.25 eV for P (7%; 6 molecules; 0.10 eV in the final-state part alone) and 0.04 eV for Ga (2%; 4 molecules; 0.29 eV in the final-state part alone). In tests on a few insulators and semiconductors, a line moved by 0.03 eV on average and 0.16 at most with the holes twice as far apart, at the same coverage (21 holes, in PBEsol); by 0.03 eV on average and 0.10 at most with a thicker slab (9 holes, in PBEsol); by 0.01 eV on average and 0.08 at most with a finer k-mesh (15 holes, in PBEsol); by 0.03 eV on average and 0.13 at most with a cutoff of 600 eV and exact projectors (9 holes, in r²SCAN). Between our thin slabs of one compound, the distance of the substrate's own lines from each other varies by up to about 0.4 eV (0.7 in SrTiO₃). A line also depends on its structure: bonds 0.02 Å shorter moved one molecule's Hf 4f by 0.22 eV.", "substrate": {"about": "Its own lines are of a hole on one atom near the clean slab's middle, which is only 4 Å under its outermost atoms, moved by their initial-state shifts to the mean of that element's atoms there.", "binding_energy_eV": {"Ga 2p3/2": {"r²SCAN": 1122.05, "HSE06": 1122.05, "PBEsol": 1121.88}, "P 2p3/2": {"r²SCAN": 133.77, "HSE06": 133.76, "PBEsol": 133.9}}, "electronic_permittivity_in_the_slab's_middle_in_r²SCAN": 10.3}, "lines": [{"line": "P 2p3/2", "atom": "P1", "which_is": "P bonded to 3 Ga", "atoms_like_it_with_itself": 6, "bond_lengths_ang": {"Ga": [2.31, 2.31, 2.37]}, "height_over_the_clean_face's_outermost_heavy_atom_ang": 0.0, "binding_energy_eV": {"r²SCAN": 133.49, "HSE06": 133.47, "PBEsol": 133.63}, "shifts": [{"from": "the substrate's own line", "eV": {"r²SCAN": -0.28, "HSE06": -0.29, "PBEsol": -0.26}, "initial-state_part_in_r²SCAN_eV": -0.4, "final-state_part_in_r²SCAN_eV": 0.12}], "in_r²SCAN": {"bader_charge_without_and_with_the_hole_e": [-0.76, -0.8], "correction_for_the_hole's_images_already_included_eV": 2.08}}, {"line": "Ga 2p3/2", "atom": "Ga2", "which_is": "Ga bonded to 3 P", "atoms_like_it_with_itself": 6, "bond_lengths_ang": {"P": [2.31, 2.31, 2.32]}, "height_over_the_clean_face's_outermost_heavy_atom_ang": -0.6, "binding_energy_eV": {"r²SCAN": 1122.35, "HSE06": 1122.39, "PBEsol": 1122.16}, "shifts": [{"from": "the substrate's own line", "eV": {"r²SCAN": 0.3, "HSE06": 0.34, "PBEsol": 0.28}, "initial-state_part_in_r²SCAN_eV": 0.15, "final-state_part_in_r²SCAN_eV": 0.15}], "in_r²SCAN": {"bader_charge_without_and_with_the_hole_e": [0.8, 0.76], "correction_for_the_hole's_images_already_included_eV": 2.08}}], "agreement_of_the_functionals": {"shifts_whose_sign_they_agree_on": 2, "shifts_whose_sign_they_disagree_on": 0, "their_mean_span": "0.04 eV, or 15% of the shifts' mean size"}, "structure": {"about": "In Å, with z along the outward normal. The atoms with lines are numbered, and the slab's nearest atoms follow.", "cell_ang": [[11.533, 0.0, 0.0], [0.0, 10.874, 0.0], [0.0, 0.0, 19.0]], "atoms": ["P1 0.00 0.00 0.00", "Ga2 -1.92 -1.13 -0.61", "Ga 1.92 -1.13 -0.61", "P -3.85 0.00 0.00", "P -1.92 -2.89 -2.12", "Ga 0.00 1.19 -2.06", "Ga -3.85 1.19 -2.06", "Ga -1.92 -1.51 -4.05"]}, "run_times": ["the ground state of a slab in VASP, in PBEsol and then r²SCAN, with its answer to a field (60 atoms): 738 s on 16 vCPUs (AMD EPYC).", "the ground state of a slab in VASP, in PBEsol and then r²SCAN and then HSE06 (60 atoms): 1,453 s on 16 vCPUs (AMD EPYC).", "a core hole of a slab in VASP, in PBEsol and then r²SCAN, 4 runs (60 atoms): 257 to 370 s each on 16 vCPUs (AMD EPYC).", "a core hole of a slab in VASP, in PBEsol and then r²SCAN and then HSE06, 4 runs (60 atoms): 804 to 1,543 s each on 16 vCPUs (AMD EPYC)."]}